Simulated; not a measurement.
{"formula": "La2Mo3O12", "space_group": "P-42_1m", "property": "band gap under pressure", "method": {"name": "r²SCAN, from cells of slightly less and more volume with the shape and atoms relaxed, at 0 K", "program": "dft", "known_error": "In our tests of r²SCAN on nine mostly stiff crystals without moments, the gap's dE/d ln V was on average 1.0 eV from the measured one and its dE/dP 7 meV per GPa, though a soft crystal's error per GPa can be many times that."}, "notes": ["The remaining notes are on the crystal's structure and ground state.", "In a wide-gap oxide of Ti, V, Nb, Ta, Mo or W, the gap in r²SCAN is typically 0 to 15% below the measured edge of absorption, by our tests."], "caution": "Some of these results are doubtful; see the notes after them.", "structure": {"cell": {"a": 7.67, "c": 10.978}, "sites": [["La", "4e", 0.1911, 0.6911, 0.262], ["Mo", "2a", 0, 0, 0], ["Mo", "4e", 0.2101, 0.7101, 0.6447], ["O", "4e", 0.1984, 0.6984, 0.4854], ["O", "4e", 0.3701, 0.8701, 0.6887], ["O", "8f", 0.0065, 0.7739, 0.7025], ["O", "8f", 0.0419, 0.8174, 0.0931]], "relaxed_in": "r²SCAN", "starting_structure": "a guess, made by putting other elements into another crystal's structure, and relaxing or resizing it with learned potentials"}, "values": {"gap_slope_with_pressure_meV_per_GPa": 18.2, "gap_slope_with_log_volume_eV": -0.94, "least_direct_gap_slope_with_log_volume_eV": -0.79, "hydrostatic_bulk_modulus_GPa": 51.7}, "ground_state": {"method": "r²SCAN", "program": "dft", "energy_above_hull_meV_per_atom": 16, "band_gap_eV": 4.17, "magnetic_order": "none"}, "notes_on_the_results": {"notes": ["With 2% less and more volume (steps of 0.02 in ln V), and the shape and atoms relaxed, the pressure changes by +1.05 and −1.02 GPa, which is a bulk modulus of 51.7 GPa. Each 1% of volume changes a by 0.30% and c by 0.39%.", "The r²SCAN gap changes by +16 meV when squeezed and by −22 meV when stretched, so dE/d ln V is −0.94 eV and dE/dP is 18.2 meV per GPa.", "The least direct gap changes by +16 meV when squeezed and by −16 meV when stretched, so its dE/d ln V is −0.79 eV and its dE/dP is 15.4 meV per GPa.", "A slope of under 1 eV in the volume is within the method's error, so even its sign is unsure.", "The remaining notes are on the crystal's structure and ground state.", "The crystal lies 16 meV per atom above another structure of this formula, in space group C2/c."]}, "run_times": {"this_property": ["r²SCAN relaxation in a fixed cell, 7 runs (34 atoms, 64 k-points): from 38 s (3 steps) to 74 s (6 steps) on 16 vCPUs (AMD EPYC), summing to 6.1 min.", "r²SCAN single point with band energies, 3 runs (34 atoms): from 22 s (3×3×3 k-mesh, bands at 21 k-points) to 23 s (3×3×3 k-mesh, bands at 22 k-points) on 16 vCPUs (AMD EPYC), summing to 67 s.", "Together these used 1.9 vCPU-hours."]}}